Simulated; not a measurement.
{"formula": "YCu6O8Cl", "space_group": "Fm-3m", "property": "magnetocrystalline anisotropy and orbital moments", "method": {"name": "r²SCAN with spin–orbit coupling, by second variation with a local stand-in for r²SCAN's exchange–correlation kernel in the spins' response", "program": "dft", "known_error": "On 20 ferromagnetic metals in our tests, given their measured structures and orders, it had the measured easy direction for 15 and the anisotropy constant within a factor of two for 10, but another order can reverse its sign."}, "notes": ["These values belong to the calculated collinear order, which may well not be the real one, and another order would have others.", "The finest k-mesh has 1,536 points, with 113 empty bands and a smearing of 0.1 eV.", "The remaining notes are on the crystal's structure and ground state.", "Without a U, r²SCAN can turn an insulating oxide or halide with moments into a metal.", "r²SCAN can give a metal moments that are too large, or that the real one lacks, and can choose the wrong order."], "caution": "The crystal's structure or ground state is in some doubt; see the notes after the results.", "structure": {"cell": {"a": 9.177}, "sites": [["Y", "4a", 0, 0, 0], ["Cu", "24d", 0, 0.25, 0.25], ["Cl", "4b", 0.5, 0.5, 0.5], ["O", "32f", 0.1446, 0.1446, 0.1446]], "relaxed_in": "r²SCAN", "starting_structure": "a calculated one from the Materials Project"}, "values": {"anisotropy_constant_MJ_per_m3": null}, "ground_state": {"method": "r²SCAN", "program": "dft", "energy_above_hull_meV_per_atom": 0, "magnetic_order": "ferrimagnetic"}, "notes_on_the_results": {"notes": ["None of the figures below is given as a value, since it is an oxide or a halide that comes out as a metal, which is often false and then spoils the anisotropy.", "Spin–orbit coupling is added to the collinear state by second variation. In r²SCAN the spin moments within atomic spheres are Cu 0.39 and −0.53; O 0.12 and 0.01 μB. The net spin moment gives μ₀M = 0.12 T.", "The easiest direction comes out as c. Spins along [1 −1 0] cost 0.0341 meV per magnetic atom more, and along [110], the hardest, 0.1067. The barrier between the first two is K = 0.170 MJ/m³, to within about 0.006 from the k-points and their smearing. The order has less symmetry than the crystal, and these directions are for one of its domains.", "Orbital moments within atomic spheres, in second variation, with the spins along c and then along [1 −1 0], and positive where parallel to the atom's spin: Cu 0.026 and 0.024 μB.", "In the calculated order, spins are opposed in 1/3 of the Cu–Cu pairs at 3.24 Å and in 1/3 at 4.59 Å. The real crystal's pattern can be another.", "The remaining notes are on the crystal's structure and ground state.", "In its magnetic order, a distortion strains the crystal by up to 0.4% and shifts atoms by up to 0.03 Å, which is averaged out in the structure that is given."]}, "run_times": {"this_property": ["r²SCAN single point with force-theorem magnetic anisotropy, 2 runs (16 atoms, 192 k-points, spin-polarised): 44 s and 2.0 min (1,536-point k-mesh for the non-self-consistent bands) on 16 vCPUs (AMD EPYC).", "pymatgen, Ewald sums of magnetic dipoles: 1 s on 4 vCPUs (AMD EPYC).", "Together these used 43 vCPU-minutes."]}}